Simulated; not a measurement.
{"formula": "Sr2MgAl2", "space_group": "Immm", "property": "Bader charges", "method": {"name": "r²SCAN, with Bader's analysis of the density", "program": "our DFT code", "known_error": "In our tests on over 100 crystals, our DFT code's and VASP's mean charges of an element differed by 0.01 e in the median, and by about 0.3 e at most, in perchlorates, where our DFT code's match a calculation with all the electrons."}, "notes": ["A Bader charge is not an oxidation state: in a salt it's usually smaller, and in an alloy it also counts how the atoms share the space.", "Our own script averages the atoms' charges, and gives any maximum of the density on a bond between two like atoms of a non-metal or metalloid to those atoms.", "Electrons between the atoms, as in an electride, count as an atom's unless the density has a maximum there."], "caution": "The crystal's structure or ground state is in some doubt; see the notes after the results.", "values": {"mean_charges_e": {"Sr": 1.26, "Mg": 1.02, "Al": -1.77}, "mean_basin_volumes_Å3": {"Sr": 23.3, "Mg": 15.1, "Al": 44.9}}, "structure": {"cell": {"a": 4.863, "b": 5.987, "c": 10.409}, "sites": [["Sr", "4i", 0, 0, 0.3035], ["Mg", "2b", 0, 0.5, 0.5], ["Al", "4g", 0, 0.2628, 0]], "relaxed_in": "r²SCAN", "starting_structure": "a calculated one from the Alexandria database"}, "ground_state": {"method": "r²SCAN", "program": "our DFT code", "energy_above_hull_meV_per_atom": 78, "magnetic_order": "ferromagnetic", "kind_of_order_is_decided_in_this_method": false}, "notes_on_the_results": {"notes": ["The remaining notes are on the crystal's structure and ground state.", "The magnetic order is undecided, since the lowest states are too close to rank with confidence. DFT often gives a metal weak moments that the real one lacks, so this one's may not be real."]}, "run_times": {"this_property": ["Our DFT code, r²SCAN single point with Bader charges (5 atoms, 600 k-points, spin-polarised): 52 s on 4 vCPUs (AMD EPYC)."]}}